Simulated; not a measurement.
{"material": "amorphous SiO₂/largely crystalline HfO₂ with an oxide layer of 75% In and 25% La", "family": "dipole layers between amorphous silica and largely crystalline hafnia", "design": {"dopant": "La", "codopant": "In", "share": 75}, "added_cations_1e14_per_cm2": {"In": 5.44, "La": 1.81}, "method": "Learned potentials made this structure. NEP89 quenched the two films, and PET-MAD relaxed them, and then, with every mass set to 25 u, melted the middle of the stack at 5000 K, held it at 3200 K for 4.5 ps, cooled it to 1400 K in 9 ps and then to 100 K, and relaxed it. r²SCAN at 500 eV (PAW, Γ point, dipole correction) then relaxed it for up to 12 steps, towards 0.12 eV/Å. Atoms tagged 0 stayed where the potentials put them, and those tagged 2 moved as one body. The undoped stacks' and crystalline oxides' values were calculated beforehand in the DFT code, with the same PAW files. A threshold shift is the vacuum step of a blank, which is the same stack with a layer of HfO₂, less this stack's.", "check_against_measurements": "This method missed its check: for six elements, differences between mean shifts were 0.32 V off, where 0.25 was allowed and predicting no change gives 0.44. That supports a large change's direction, and not its size. The other quantities are unchecked. No measured shift was compared for In.", "limits": "There is no silicon channel, gate metal or fixed charge, and the layer was put at the interface by hand. The potentials have no explicit long-range electrostatics. PET-MAD's energies favour large dipoles more than r²SCAN's do, so it probably exaggerates differences between layers. The slab's free faces can set its gap. The melt's height is fixed by an assumed volume for each oxide, which the added thickness mostly repeats.", "note": "This is one small glass. Its step scatters from glass to glass by 0.6 to 1.2 V, depending on the layer, so only the mean of many is a prediction. A state's shares are as the DFT code divides it among the atoms, and another division would give other shares.", "zero_of_the_shifts": "The blank only adds HfO₂ to HfO₂, which should shift nothing, yet its vacuum step lies 0.26 ± 0.05 V from that of the stack with no layer, for an unknown cause. So the zero of these shifts is unsure by about that much, and those from the blank were mostly more negative than the measured ones. This layer's mean shift is negative from the blank and positive from the stack with no layer, so the calculation doesn't show which way it moves a threshold.", "threshold_shift_of_all_cells_V": {"mean": -0.252, "standard_error": 0.069, "cells": 127, "mean_from_the_stack_with_no_layer": 0.016}, "r2SCAN": {"vacuum_step_hafnia_less_silica_eV": -0.904, "slab_gap_eV": 2.689, "highest_filled_state_shares": {"O": 0.92, "Si": 0.0, "Hf": 0.01, "In": 0.02, "La": 0.05}, "lowest_empty_state_shares": {"O": 0.52, "Si": 0.01, "Hf": 0.03, "In": 0.39, "La": 0.05}, "threshold_shift_V": -0.524, "largest_force_left_eV_per_angstrom": 0.071, "dopants": {"In": {"effective_coordination_number": 4.96, "oxygen_bond_angstrom": 2.149, "share_of_its_oxygens_on_Si": 0.05, "share_of_its_oxygens_on_Hf": 0.75}, "La": {"effective_coordination_number": 4.33, "oxygen_bond_angstrom": 2.369, "share_of_its_oxygens_on_Si": 0.33, "share_of_its_oxygens_on_Hf": 0.44}}, "Si_O_Si_bridges": 47, "oxygens_on_one_Si": 2, "O_O_bonds": 0}, "structure_from_the_learned_potentials": {"cell_angstrom": [10.5, 10.5, 29.0], "elements": "O Si Si Si O O O Si O O O Si Si O Si O Si Si Si O Si O O Si O O O Si Si O O O O O Si O O Si O O Si O O O O Si O O Si O O O O Si O Si O O O Si Si O O Si O O O O O O O O O O O O O O O Hf O O O Hf O O O Hf O O Hf O Hf O O O O Hf O O O Hf O O Hf O O Hf Hf Hf O O O Hf O Hf O O O O O Hf Hf Hf Hf O O O Hf Hf O O Hf O O O Hf Hf Hf O Hf O O O In O In O La O La In In O O O In In O O O O O O", "tags": "00111100000110111001000110100110001110100111110011010100111110001101111012212111111212121221211121122221122121122121221212122111122212221121222111111111111111111111", "positions_angstrom": [[3.377, 3.662, 5.815], [4.443, 4.417, 6.799], [6.938, 6.3, 8.966], [3.186, 0.648, 12.236], [10.082, 6.373, 11.534], [1.975, 6.977, 11.94], [4.053, 10.207, 8.264], [3.452, 9.07, 7.261], [10.32, 10.194, 5.629], [0.429, 7.787, 6.912], [9.6, 4.135, 7.126], [4.66, 8.668, 12.263], [4.713, 10.246, 9.774], [0.727, 4.237, 5.171], [3.514, 3.331, 12.034], [3.699, 0.653, 10.693], [0.593, 7.651, 11.378], [1.226, 7.245, 8.26], [0.24, 4.218, 8.245], [8.757, 7.012, 16.445], [5.361, 7.169, 6.743], [0.87, 9.965, 8.084], [9.397, 2.346, 5.138], [7.595, 8.843, 12.802], [0.747, 1.312, 9.913], [4.699, 8.564, 6.357], [7.969, 2.092, 10.563], [9.644, 3.925, 5.54], [10.428, 0.563, 8.759], [4.41, 7.115, 12.582], [9.008, 0.012, 9.371], [4.219, 6.012, 6.676], [7.773, 5.666, 7.771], [6.551, 6.678, 5.751], [0.939, 2.012, 11.347], [4.646, 3.396, 10.881], [9.978, 3.778, 9.615], [0.819, 9.331, 6.583], [3.006, 2.914, 15.398], [2.749, 7.837, 8.098], [1.814, 3.294, 6.018], [8.019, 10.036, 11.726], [1.558, 0.873, 12.373], [6.009, 9.127, 12.953], [8.87, 3.982, 16.885], [3.309, 6.136, 11.892], [6.019, 4.172, 6.406], [0.948, 5.666, 8.356], [7.801, 0.457, 10.375], [6.275, 0.24, 9.784], [9.992, 1.498, 7.505], [3.4, 4.764, 12.8], [1.41, 1.772, 5.607], [4.605, 4.552, 9.758], [2.364, 9.515, 6.133], [7.235, 5.285, 6.261], [7.988, 6.9, 9.994], [2.081, 3.145, 11.273], [0.757, 7.838, 9.736], [9.006, 3.321, 10.87], [8.506, 6.259, 11.4], [4.112, 3.984, 8.324], [5.928, 7.349, 8.271], [10.37, 1.303, 5.924], [6.093, 5.131, 9.671], [10.065, 2.63, 11.923], [1.483, 3.366, 7.616], [8.202, 9.042, 14.281], [4.67, 8.848, 10.642], [8.235, 4.632, 11.451], [3.63, 5.717, 10.351], [8.346, 4.826, 5.145], [10.466, 9.08, 17.9], [3.415, 5.328, 22.045], [10.414, 0.077, 22.042], [10.411, 6.384, 18.37], [6.914, 7.855, 21.854], [3.57, 4.583, 19.563], [5.163, 9.271, 19.848], [3.46, 8.097, 19.706], [5.174, 6.726, 20.188], [3.498, 6.789, 18.134], [3.56, 9.733, 12.956], [10.415, 3.854, 23.43], [3.474, 9.406, 17.982], [8.663, 2.56, 23.802], [9.071, 3.911, 19.523], [1.664, 1.19, 22.324], [1.691, 1.392, 20.223], [5.164, 7.812, 23.81], [3.415, 3.852, 23.427], [1.653, 9.173, 19.805], [5.166, 1.189, 22.324], [6.845, 4.635, 19.226], [1.682, 6.722, 20.256], [8.642, 1.362, 20.158], [3.413, 2.601, 21.841], [8.718, 10.485, 18.262], [5.235, 1.497, 20.139], [1.668, 5.0, 23.861], [3.414, 0.074, 22.039], [8.665, 6.446, 22.342], [1.664, 2.56, 23.795], [4.982, 0.541, 16.313], [8.26, 2.235, 16.056], [8.665, 10.256, 23.858], [10.415, 5.33, 22.049], [6.857, 8.03, 19.68], [10.414, 9.109, 23.437], [1.63, 0.016, 18.254], [1.593, 5.524, 16.434], [5.165, 2.559, 23.796], [10.407, 2.605, 21.843], [8.497, 5.492, 18.21], [5.165, 4.999, 23.86], [10.386, 7.95, 19.735], [10.406, 7.856, 21.855], [8.662, 7.813, 23.816], [4.985, 8.103, 15.616], [6.913, 2.603, 21.842], [6.743, 6.776, 18.022], [8.664, 1.193, 22.327], [7.011, 2.717, 19.631], [5.167, 6.441, 22.338], [6.916, 3.852, 23.43], [3.23, 1.33, 18.175], [8.668, 9.142, 19.806], [6.673, 2.698, 15.152], [5.106, 0.231, 18.295], [3.415, 9.108, 23.433], [6.917, 5.328, 22.046], [1.666, 10.255, 23.855], [10.406, 2.53, 19.756], [5.164, 10.255, 23.856], [1.662, 7.813, 23.808], [8.666, 5.001, 23.862], [5.113, 5.302, 18.459], [3.402, 2.632, 19.661], [6.915, 9.107, 23.436], [1.416, 3.444, 18.716], [1.665, 6.442, 22.338], [6.916, 0.075, 22.042], [3.412, 7.853, 21.853], [8.582, 6.679, 20.131], [3.504, 6.54, 15.927], [3.828, 1.99, 12.905], [7.064, 8.24, 16.092], [1.625, 0.187, 16.133], [10.329, 10.294, 14.38], [5.153, 3.078, 18.271], [1.102, 3.017, 16.177], [3.491, 9.671, 15.729], [4.874, 2.814, 16.071], [8.701, 0.15, 16.271], [4.802, 5.038, 16.479], [7.318, 1.572, 17.982], [0.305, 7.296, 16.408], [1.839, 5.446, 18.602], [10.411, 1.265, 18.146], [6.851, 9.424, 17.958], [0.161, 8.858, 12.325], [7.757, 7.25, 12.445], [2.054, 8.035, 15.445], [9.88, 2.026, 14.852]]}, "structure_after_r2SCAN": {"cell_angstrom": [10.5, 10.5, 29.0], "elements": "O Si Si Si O O O Si O O O Si Si O Si O Si Si Si O Si O O Si O O O Si Si O O O O O Si O O Si O O Si O O O O Si O O Si O O O O Si O Si O O O Si Si O O Si O O O O O O O O O O O O O O O Hf O O O Hf O O O Hf O O Hf O Hf O O O O Hf O O O Hf O O Hf O O Hf Hf Hf O O O Hf O Hf O O O O O Hf Hf Hf Hf O O O Hf Hf O O Hf O O O Hf Hf Hf O Hf O O O In O In O La O La In In O O O In In O O O O O O", "tags": "00111100000110111001000110100110001110100111110011010100111110001101111012212111111212121221211121122221122121122121221212122111122212221121222111111111111111111111", "positions_angstrom": [[3.377, 3.662, 5.815], [4.443, 4.417, 6.799], [6.948, 6.306, 8.964], [3.262, 0.637, 12.17], [10.113, 6.355, 11.517], [2.008, 6.943, 11.921], [4.053, 10.207, 8.264], [3.452, 9.07, 7.261], [10.32, 10.194, 5.629], [0.429, 7.787, 6.912], [9.6, 4.135, 7.126], [4.752, 8.66, 12.194], [4.763, 10.232, 9.734], [0.727, 4.237, 5.171], [3.565, 3.326, 12.026], [3.763, 0.651, 10.637], [0.636, 7.617, 11.343], [1.226, 7.245, 8.26], [0.24, 4.218, 8.245], [9.266, 6.917, 16.177], [5.361, 7.169, 6.743], [0.87, 9.965, 8.084], [9.397, 2.346, 5.138], [7.688, 8.857, 12.742], [0.765, 1.329, 9.889], [4.699, 8.564, 6.357], [7.994, 2.082, 10.537], [9.644, 3.925, 5.54], [10.428, 0.563, 8.759], [4.468, 7.117, 12.536], [9.015, -0.004, 9.326], [4.219, 6.012, 6.676], [7.773, 5.666, 7.771], [6.551, 6.678, 5.751], [0.976, 2.009, 11.328], [4.677, 3.391, 10.858], [9.978, 3.785, 9.607], [0.819, 9.331, 6.583], [3.524, 2.959, 15.218], [2.749, 7.837, 8.098], [1.814, 3.294, 6.018], [8.093, 10.024, 11.652], [1.634, 0.839, 12.297], [6.097, 9.155, 12.858], [9.378, 3.915, 16.606], [3.358, 6.135, 11.86], [6.019, 4.172, 6.406], [0.948, 5.666, 8.356], [7.829, 0.455, 10.339], [6.315, 0.23, 9.73], [9.992, 1.498, 7.505], [3.47, 4.772, 12.773], [1.41, 1.772, 5.607], [4.632, 4.55, 9.744], [2.364, 9.515, 6.133], [7.235, 5.285, 6.261], [8.015, 6.889, 9.985], [2.111, 3.152, 11.3], [0.765, 7.835, 9.721], [9.022, 3.311, 10.859], [8.534, 6.242, 11.391], [4.112, 3.984, 8.324], [5.928, 7.349, 8.271], [10.37, 1.303, 5.924], [6.119, 5.128, 9.664], [10.099, 2.622, 11.884], [1.483, 3.366, 7.616], [8.378, 9.043, 14.172], [4.722, 8.824, 10.576], [8.26, 4.62, 11.455], [3.661, 5.722, 10.32], [8.346, 4.826, 5.145], [10.974, 9.026, 17.625], [3.958, 5.248, 21.744], [10.957, -0.004, 21.741], [10.94, 6.305, 18.095], [7.457, 7.775, 21.554], [4.095, 4.515, 19.252], [5.692, 9.198, 19.573], [3.989, 8.02, 19.412], [5.711, 6.649, 19.882], [4.015, 6.721, 17.827], [3.656, 9.728, 12.89], [10.958, 3.774, 23.13], [3.989, 9.344, 17.731], [9.206, 2.48, 23.501], [9.562, 3.812, 19.226], [2.208, 1.11, 22.024], [2.219, 1.312, 19.92], [5.707, 7.732, 23.509], [3.958, 3.772, 23.126], [2.172, 9.089, 19.532], [5.709, 1.109, 22.024], [7.364, 4.595, 18.922], [2.218, 6.639, 19.96], [9.175, 1.276, 19.861], [3.956, 2.521, 21.54], [9.24, 10.432, 18.021], [5.774, 1.427, 19.841], [2.212, 4.92, 23.56], [3.958, -0.006, 21.738], [9.208, 6.366, 22.041], [2.207, 2.48, 23.494], [5.485, 0.473, 16.042], [8.737, 2.19, 15.778], [9.208, 10.176, 23.558], [10.958, 5.25, 21.748], [7.38, 7.966, 19.411], [10.957, 9.029, 23.136], [2.16, -0.035, 18.012], [2.1, 5.435, 16.145], [5.708, 2.478, 23.496], [10.95, 2.525, 21.543], [9.019, 5.43, 17.923], [5.708, 4.919, 23.559], [10.915, 7.881, 19.442], [10.949, 7.776, 21.555], [9.205, 7.733, 23.516], [5.411, 8.011, 15.387], [7.456, 2.523, 21.541], [7.252, 6.729, 17.71], [9.207, 1.113, 22.026], [7.552, 2.679, 19.343], [5.71, 6.361, 22.037], [7.459, 3.772, 23.129], [3.762, 1.272, 17.899], [9.193, 9.063, 19.542], [7.171, 2.617, 14.811], [5.637, 0.167, 18.019], [3.958, 9.028, 23.133], [7.46, 5.248, 21.746], [2.209, 10.175, 23.555], [10.929, 2.463, 19.472], [5.707, 10.175, 23.556], [2.205, 7.733, 23.508], [9.21, 4.921, 23.562], [5.632, 5.24, 18.137], [3.944, 2.57, 19.377], [7.458, 9.027, 23.135], [1.93, 3.388, 18.465], [2.208, 6.362, 22.038], [7.459, -0.005, 21.741], [3.956, 7.773, 21.552], [9.106, 6.596, 19.827], [3.976, 6.436, 15.602], [3.899, 1.964, 12.844], [7.474, 8.09, 15.898], [2.144, 0.149, 15.901], [10.71, 10.172, 14.305], [5.685, 3.031, 17.99], [1.597, 2.948, 15.939], [3.964, 9.591, 15.49], [5.407, 2.745, 15.799], [9.195, 0.131, 16.037], [5.365, 5.003, 16.156], [7.835, 1.531, 17.704], [0.806, 7.172, 16.117], [2.368, 5.381, 18.304], [10.938, 1.206, 17.871], [7.381, 9.368, 17.701], [0.238, 8.852, 12.248], [7.792, 7.242, 12.426], [2.501, 7.96, 15.169], [10.374, 1.958, 14.619]]}, "run_times": ["melt and quench of 2 cells with the learned potential PET-MAD, 64 runs (164 atoms): 2,007 to 5,425 s each on 4 vCPUs (AMD EPYC, Intel Xeon).", "r²SCAN relaxation, 127 runs (164 atoms): 134 to 1,088 s each on 16 vCPUs (AMD EPYC, Intel Xeon).", "HSE06 single point, 4 runs (164 atoms): 428 to 749 s each on 16 vCPUs (AMD EPYC)."]}